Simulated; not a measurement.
{"formula": "MnZr5N6", "space_group": "C2/m", "property": "orbital make-up of the electronic states", "method": {"name": "r²SCAN, with Löwdin's projections of the states", "program": "our DFT code", "known_error": "In our tests on 61 crystals, our DFT code and VASP agreed within 0.05 eV on a centre and 1 point on a share nine times in ten, but another choice of orbitals often changes a share by 10 to 60% of itself, and typically moves a centre by 0.1 eV, or by 0.3 for an early metal's d and 0.7 for a metal's p."}, "notes": ["Our DFT code projects the states on free atoms' orbitals, made orthogonal by Löwdin's method, and our own script averages over energy, so counts and shares are approximate.", "A shell's centre is the mean energy of the middle 80% of its filled states, over all its element's atoms, and its marks are the means around their 10% and 90% points. Its count includes its share of the bonds, so a formally empty shell has one too.", "What a shell has below the lowest energy that is counted, as in the 2s bands of N, O and F, is left out, so its count can be short.", "Energies are from the Fermi level, and states are counted down to −12 eV. A shell may have gaps between its marks, so its centre is a mean and needn't be a level. Weight in a distant band can pull a mark far out, and the centre too.", "Densities of states are of both spins, and are converged to about 5%, except beside narrow peaks and in dips. Those at the Fermi level are averaged over about 0.1 eV, so beside a steep edge they take in its tail.", "The rest of the states lies in shells that aren't named, such as most elements' outer s, or in no orbital, as between the atoms. Most metals' empty p shells aren't projected on, so their neighbours' counts and shares take in part of that weight.", "The remaining notes are on the crystal's structure and ground state.", "r²SCAN can give a metal moments that are too large, or that the real one lacks, and can choose the wrong order."], "structure": {"cell": {"a": 5.591, "b": 9.693, "c": 5.587, "beta": 109.53}, "sites": [["Mn", "2a", 0, 0, 0], ["Zr", "2d", 0, 0.5, 0.5], ["Zr", "4g", 0, 0.3342, 0], ["Zr", "4h", 0, 0.1617, 0.5], ["N", "4i", 0.2513, 0, 0.7523], ["N", "8j", 0.2477, 0.332, 0.746]], "relaxed_in": "r²SCAN", "starting_structure": "a calculated one from the Alexandria database"}, "values": {"filled_shells": {"Mn 3d": {"electrons_per_atom": 5.3, "centre_eV": -3.26, "lower_mark_eV": -5.6, "upper_mark_eV": -1.3}, "Zr 4d": {"electrons_per_atom": 2.4, "centre_eV": -4.33, "lower_mark_eV": -6.6, "upper_mark_eV": -0.6}, "N 2p": {"electrons_per_atom": 4.2, "centre_eV": -5.05, "lower_mark_eV": -6.6, "upper_mark_eV": -3.0}}, "states_at_the_fermi_level_per_eV_per_atom": 0.29, "mean_states_per_eV_per_atom_in_ranges_from_the_fermi_level": {"−1.5 to 0 eV": 0.3, "−0.3 to 0 eV": 0.27, "0 to 0.3 eV": 0.27, "0 to 1.5 eV": 0.34}, "shares_at_the_fermi_level_percent": {"Zr 4d": 75, "N 2p": 18, "Mn 3d": 4, "the rest": 3}, "states_at_the_fermi_level_per_eV_per_atom_of_its_element": {"Mn 3d": 0.13, "Zr 4d": 0.51, "N 2p": 0.11}}, "ground_state": {"method": "r²SCAN", "program": "our DFT code", "energy_above_hull_meV_per_atom": 18, "magnetic_order": "antiferromagnetic"}, "notes_on_the_results": {"notes": ["Within 1.5 eV of the Fermi level the density of states, per eV and atom and averaged over about 0.1 eV, is highest (0.65) at −1.40 eV. It stays above half of that from −1.53 to −1.18 eV, which reaches beyond those 1.5 eV. Within 1.5 eV of the Fermi level it is lowest (0.17) at −0.90 eV."]}, "run_times": {"this_property": ["Our DFT code, r²SCAN single point with density of states (48 atoms, 5×5×5 k-mesh, 9×9×9 k-mesh for the density of states, spin-polarised): 3.8 min on 16 vCPUs (AMD EPYC)."]}}